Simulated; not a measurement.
{"step": "WOCl4* → WOCl3* + Cl*", "covered_by": "Cl*, 8 in the cell, or 6.4 a nm²", "face": "tetragonal WSi₂(112)", "about": "Part of a network of reactions for the thermal atomic layer deposition of WSi2 on itself. The slab was cut from the crystal at rev-vdW-DF2's lattice (a = 3.226, c = 7.858 Å), and is 8.4 Å thick, with its lowest 57% of atoms held and Si outermost. In rev-vdW-DF2 it had the lowest surface energy of 19 endings of 9 low-index faces that aren't polar, each in its smallest cell, at chemical potentials midway between those of the film's equilibria with its two neighbouring solids. In rev-vdW-DF2's tests of this slab with Cl, CO and an adatom, a finer k-mesh than the energies' moved an energy of adsorption by up to 0.005 eV (0.3%), a wider cell (where the site was the same) by 0.04 eV (2.4%), and more held layers by 0.09 eV (5.5%), where the percentages are of those energies' mean size. Its outer atoms shift off their symmetric places, in patterns that lie within 0.02 eV a cell of one another. The film is taken to be this form of the crystal, though it may grow in another, or be amorphous.", "method": "Plane-wave PAW DFT in our DFT code. rev-vdW-DF2 made the structures and vibrations, from starts that learned potentials proposed, and r²SCAN+rVV10, optB88-vdW and RPBE are single points on those structures. optB88-vdW is close kin to rev-vdW-DF2, so their agreement shows little. RPBE has no dispersion, so it binds large fragments too weakly, to the slab and to each other. A star marks what is adsorbed. Energies are electronic, with no zero-point energy unless they say so. PET-MAD ran with D3 dispersion. The slab is W24Si60, with its lowest 48 atoms held, in a cell of 1.24 nm² by 27.5 Å, with a dipole correction. Its k-mesh is 2×2 shifted for structures and 3×3 for energies, which are extrapolated from a Gaussian smearing of 0.2 eV. Each energy had a search for lower electronic states. rev-vdW-DF2's also tested for a magnet, and the other methods have spin only where it found one. In a bond or a structure the slab's atoms are marked (s) and the layer's (l), and z is from the slab's highest atom under the layer alone. Atoms count as bonded within 1.22 times the sum of their covalent radii plus 0.1 Å, and hollows of different stacking aren't told apart. Wavenumbers are with the slab held still, so by the reduced mass the stretch of a bond to one of its atoms is too low, by up to about half where that atom is much the lighter. The layer is held still too, so the stretch of a heavy atom's bond to one of its light atoms can be several times too low. The layer's copies are spectators, and whatever the equation names is added to them. Every structure has that same count, which stay whole on the slab but are arranged anew, and its energy is taken against the layer alone, as its own search arranged it, which needn't be the lowest way. What is added can squeeze the spectators into the rest of a small cell, which can cost more than on a wide face at this coverage. Only a metal atom that is added, bare or in a complex, may bond to spectators, and not if one of its ligands is their like. Any other bond to one counts as another species, and so as another step. Whether such a layer would form, or last at a process's temperature, isn't tested here. Each reactant and product is at its lowest found, in a cell of its own with the whole layer. But WOCl4* was sought by landing the free molecule, so a lower form may lie behind a barrier. A path may pass through such a form, and the values still count from the given one.", "the_layer_alone_in_rev-vdW-DF2": {"copies_by_their_bonds": {"Cl to 1 Si": 6, "Cl to 1 Si and 1 W": 2}, "it_rebuilds_the_face": "It moves atoms of the slab by up to about 1.3 Å."}, "search": "The learned potential PET-MAD began 18 scans and 40 guesses with the bonds half made, tried tops in 96 further arrangements of the spectators, and refined the lowest. A further search put DFT's top on the clean face among the spectators. DFT tried only the lowest few paths, and a lower one may exist. Moves between sites, of the spectators too, are taken to be faster than the step.", "known_errors": ["Against 15 barriers of small molecules on Ru, Rh, Ir and NiAl, derived from measurements (three are those of functionals that match molecular beams, one of them RPBE), the mean absolute error was 0.41 eV (46% of the mean size) in rev-vdW-DF2, 0.50 (55%) in r²SCAN+rVV10, 0.35 (39%) in optB88-vdW and 0.16 (18%) in RPBE. On average rev-vdW-DF2 put the 7 from the gas 0.56 eV (77%) too low, the 5 splittings on the surface 0.29 eV (31%) too low and the 3 recombinations 0.28 eV (22%) too high. In rev-vdW-DF2, 29 differences between them of over 0.2 eV (0.87 on average) were 58% off, and 86% had the right sign. So rev-vdW-DF2 missed our pass mark (0.2 eV and 25%, with differences under 50% off and 85% right in sign). RPBE met it. Trends between faces are barely tested. No measured case had a halogen, a precursor or a large ligand, or was on Mo or a silicide.", "In all 26 whole reactions that were checked against tabulated enthalpies (of metal halides, carbonyls and RuO₄), all four methods put the way from the gaseous precursor to the film too far uphill, by a mean 1.6 to 1.9 eV a molecule (47% to 57% of the mean size). Their spread doesn't show this error, and how it's shared among the steps is unknown.", "That check is of clean faces. Among spectators only two values were checked, water's binding among O on Ru and CO's barrier to burning among O on Rh (with 0.44 of a layer, against the measured 0.5), and the mean absolute error was 0.18 eV (20% of the mean size) in rev-vdW-DF2, 0.33 (37%) in r²SCAN+rVV10, 0.18 (21%) in optB88-vdW and 0.27 (30%) in RPBE. These are too few for a pass.", "A lower arrangement may exist. A fragment that is no step's reactant has seldom had such a start.", "Of 161 random states and tops on covered faces, a search twice as long from another seed found one lower by over 0.1 eV for 29 (18%), by 1.12 eV at most, and only a higher one for 25. It found one for 1 of the 2 that had none.", "In 14 random cases with no spin in the narrower cells, VASP's r²SCAN+rVV10 gave the saddles' heights over their two ends within 0.008 eV of this program's on average (1.0% of their mean size), and 0.04 eV at worst."], "outcome": "On the lowest proposed path DFT couldn't converge this step's saddle, so the barrier is only an estimate, which may be too high or too low. The top is no stationary point: DFT relaxed it with its reacting coordinates held where PET-MAD's path was highest, and with springs on any other bond within the adsorbate that was about to part. Its distances from the slab were held too, as a first relaxation slid away from that point or was otherwise unsound. ", "top_above_the_reactants_eV": {"clean": {"rev-vdW-DF2": 0.36, "r²SCAN+rVV10": 0.26, "optB88-vdW": 0.34, "RPBE": 0.36}}, "top_above_the_free_molecule_eV": {"clean": {"rev-vdW-DF2": -1.96, "r²SCAN+rVV10": -2.3, "optB88-vdW": -2.07, "RPBE": -0.47}}, "in_rev-vdW-DF2": {"apart": {"WOCl4*": "no bond to the slab"}, "at_the_top": {"bonds_to_the_slab_Å": {"Cl4–Si(s)": [2.13]}, "own_bonds_Å": {"W1–Cl2": 2.25, "W1–Cl3": 2.24, "W1–Cl5": 2.24, "W1–O6": 1.69}, "bader_charge_e": -0.54, "bader_charges_e": {"W1": 2.22, "Cl2": -0.45, "Cl3": -0.41, "Cl4": -0.71, "Cl5": -0.44, "O6": -0.75}, "work_function_eV": {"the_layer_alone": 5.46, "with_it": 5.17}, "moment_of_the_cell_μB": 0.72, "to_the_nearest_spectators_Å": ["Cl2–Cl(l) 3.12", "Cl4–Cl(l) 3.20", "Cl2–Cl(l) 3.29"]}}, "notes": ["WOCl4* is bound differently on the clean face (W to 1 Si and 1 W; Cl to 1 Si; O to 1 Si), so the two faces' values are of unlike states.", "On the clean face, the saddle's mode hardly changes the reacting W–Cl distance, so it's mainly another motion, such as a turn, a slide or an approach to the slab.", "The two faces' tops are bound in unlike ways, so their difference includes a change of path.", "In RPBE the reactant lies above the free molecule at this structure, so barriers and rates from that state mean little there."], "doubts": ["The barrier to getting through the layer from the gas has no estimate here, and may be what limits this step.", "Some of these results are doubtful; see the notes after them."], "notes_on_the_results": {"doubts": ["WOCl4*, with the layer, moves an atom of the slab by about 1.45 Å, so it doesn't simply lie on the face as that was cut.", "In rev-vdW-DF2 1 of 5 starts of WOCl4* on the clean face didn't stay as they were. The lowest of those became WOCl2* + 2 Cl*, 1.57 eV below the given state, which may be short-lived.", "The top, with the layer, moves an atom of the slab by about 1.73 Å, so it doesn't simply lie on the face as that was cut.", "Another path has a saddle in rev-vdW-DF2, at +1.46 eV from this top."]}, "run_times": ["a search for a fragment's layers with the learned potential PET-MAD (102 atoms): 2,910 s on 16 vCPUs (AMD EPYC).", "anneals by molecular dynamics, and relaxations with a learned potential, and not DFT (92 atoms): 104 s on one shared H100.", "relaxations with a learned potential, and not DFT (92 atoms): 2 s on one shared H100.", "rev-vdW-DF2 relaxation of a slab in our DFT code, 5 runs (92 atoms): 60 to 128 s each on 16 vCPUs (AMD EPYC, Intel Xeon).", "rev-vdW-DF2 single point on a slab in our DFT code, with a search for lower electronic states, 4 runs (92 to 98 atoms): 41 to 1,145 s each on 16 vCPUs (AMD EPYC, Intel Xeon).", "a search for a fragment's poses with the learned potential PET-MAD (90 atoms): 871 s on 16 vCPUs (AMD EPYC).", "a search for a step's saddles with the learned potential PET-MAD, 3 runs (90 to 98 atoms): 1,571 to 2,268 s each on 16 vCPUs (AMD EPYC, Intel Xeon).", "a search for a fragment's poses among spectators with the learned potential PET-MAD (98 atoms): 532 s on 16 vCPUs (AMD EPYC).", "rev-vdW-DF2 search for a saddle and its ends in our DFT code, with the learned potential PET-MAD choosing the steps, 3 runs (98 atoms): 1,480 to 2,243 s each on 16 vCPUs (Intel Xeon).", "r²SCAN+rVV10 single point on a slab in our DFT code, with a search for lower electronic states, 2 runs (92 to 98 atoms): 210 to 1,938 s each on 16 vCPUs (Intel Xeon).", "optB88-vdW single point on a slab in our DFT code, with a search for lower electronic states, 2 runs (92 to 98 atoms): 55 to 369 s each on 16 vCPUs (AMD EPYC, Intel Xeon).", "RPBE single point on a slab in our DFT code, with a search for lower electronic states, 2 runs (92 to 98 atoms): 40 to 481 s each on 16 vCPUs (Intel Xeon).", "rev-vdW-DF2 relaxation of a held top in our DFT code, with the learned potential PET-MAD choosing the steps (98 atoms): 159 s on 16 vCPUs (AMD EPYC).", "rev-vdW-DF2 force constants of an adsorbate by finite differences in our DFT code (98 atoms): 1,625 s on 16 vCPUs (Intel Xeon)."]}